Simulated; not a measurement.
{"formula": "Ca3Ga3TaSi2O14", "space_group": "P321", "property": "vacancy", "of": {"defect": "O vacancy", "site": ["O", "6g", 0.0846, 0.2252, 0.2361], "charge": 0}, "method": {"name": "r²SCAN supercell, relaxed in a fixed cell", "program": "dft", "known_error": "In 25 pure metals the vacancy's energy was 0.3 eV from the measured one on average and up to 1.1 eV off, and O's in twelve oxides 0.8 eV and up to 1.9; no alloy or metallic compound was checked, and of magnetic compounds only two oxides, whose O vacancies were 0.3 and 0.9 eV too high."}, "notes": ["It is in a supercell of 138 atoms that repeats every 10.0 Å.", "In the compound the chemical potential of O is at most its element's, and wherever it is lower, the vacancy costs less by as much.", "Only the neutral defect was calculated, though in a crystal with a gap a charged one may cost less.", "An element's sites are numbered in the order in which the structure lists them.", "The values leave out spin–orbit coupling.", "The remaining notes are on the crystal's structure and ground state.", "In a wide-gap oxide of Ti, V, Nb, Ta, Mo or W, the gap in r²SCAN is typically 0 to 15% below the measured edge of absorption, by our tests."], "structure": {"cell": {"a": 8.105, "c": 4.978}, "sites": [["Ca", "3e", 0.4235, 0, 0], ["Ga", "3f", 0.7448, 0, 0.5], ["Ta", "1a", 0, 0, 0], ["Si", "2d", "1/3", "2/3", 0.5511], ["O", "2d", "1/3", "2/3", 0.2304], ["O", "6g", 0.0846, 0.2252, 0.2361], ["O", "6g", 0.1554, 0.679, 0.6903]], "relaxed_in": "r²SCAN", "starting_structure": "a measured one from the Crystallography Open Database"}, "values": {"formation_energy_with_its_atom_put_in_its_element_eV": 5.06, "the_same_with_no_atom_moved_eV": 5.83, "element_as": "O₂ molecules", "change_of_net_moment_muB": 0.0}, "ground_state": {"method": "r²SCAN", "program": "dft", "energy_above_hull_meV_per_atom": 4, "magnetic_order": "none"}, "notes_on_the_results": {"notes": ["Of the sites that DFT relaxed, the cheapest is O2.", "Relaxing moves the nearest atoms: 1 Ga by 0.37 Å inwards; 1 Ta by 0.08 Å outwards.", "The crystal's gap in r²SCAN is 4.76 eV, and the vacancy leaves 2.0 electrons in it, about 1.7 eV above the valence band.", "A learned potential (PET-OMat) gave DFT its first guesses, and found no other low minimum by pushing the atoms around this vacancy. From the undistorted crystal, DFT reached the same energy. Also relaxed: O3, 0.05 eV higher (its largest move is Ga's 0.42 Å, its shortest new contact is Ga–Si at 2.45 Å and its highest filled level lies about 0.9 eV above the valence band); O1, 0.56 eV higher (its largest move is Ca's 0.24 Å and its highest filled level lies about 2.2 eV above the valence band)."]}, "run_times": {"this_property": ["The learned potential PET-OMat, relaxations of a supercell with a vacancy (137 atoms, 3 defect positions): 4.8 min on 16 vCPUs (AMD EPYC).", "r²SCAN relaxation in a fixed cell, 7 runs (2×2×2 k-mesh): from 53 s (137 atoms, 6 steps) to 2.6 min (137 atoms, 10 steps) on 16 vCPUs, summing to 11 min.", "r²SCAN single point, 17 runs (137 atoms): from 35 s (2×2×2 k-mesh) to 1.9 min (2×2×2 k-mesh, spin-polarised) on 16 vCPUs, summing to 22 min.", "r²SCAN single point, 2 runs (23 atoms): 15 s (48 k-points) and 19 s (72 k-points) on 4 vCPUs (AMD EPYC).", "Together these used 10 vCPU-hours.", "Its runs, timed or not, include those on the perfect crystal, but not any shared ones behind its element's energy."]}}